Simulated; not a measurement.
{"formula": "BaZn2In2", "space_group": "P4/nmm", "property": "Bader charges", "method": {"name": "r²SCAN, with Bader's analysis of the density", "program": "our DFT code", "known_error": "In our tests on over 100 crystals, our DFT code's and VASP's mean charges of an element differed by 0.01 e in the median, and by about 0.3 e at most, in perchlorates, where our DFT code's match a calculation with all the electrons."}, "notes": ["Sites are numbered by element in the order of the structure's list, and are given only where an element's atoms differ by 0.05 e or more.", "A Bader charge is not an oxidation state: in a salt it's usually smaller, and in an alloy it also counts how the atoms share the space.", "Our own script averages the atoms' charges, and gives any maximum of the density on a bond between two like atoms of a non-metal or metalloid to those atoms.", "Electrons between the atoms, as in an electride, count as an atom's unless the density has a maximum there."], "caution": "The crystal's structure or ground state is in some doubt; see the notes after the results.", "structure": {"origin_choice": 2, "cell": {"a": 4.711, "c": 11.489}, "sites": [["Ba", "2c", 0.25, 0.25, 0.2439], ["Zn", "2a", 0.75, 0.25, 0], ["Zn", "2c", 0.25, 0.25, 0.6363], ["In", "2b", 0.75, 0.25, 0.5], ["In", "2c", 0.25, 0.25, 0.8752]], "relaxed_in": "r²SCAN", "starting_structure": "a calculated one from the Open Quantum Materials Database"}, "values": {"mean_charges_e": {"Ba": 1.23, "Zn": -0.31, "In": -0.3}, "charges_of_unlike_sites_e": {"Zn1": -0.24, "Zn2": -0.38, "In1": -0.22, "In2": -0.39}, "mean_basin_volumes_Å3": {"Ba": 28.0, "Zn": 21.7, "In": 28.1}}, "ground_state": {"method": "r²SCAN", "program": "our DFT code", "energy_above_hull_meV_per_atom": 49, "magnetic_order": "none"}, "notes_on_the_results": {"notes": ["The remaining notes are on the crystal's structure and ground state.", "Another structure of this formula, one from OQMD in space group I4/mmm, lies 13 meV per atom below the crystal."]}, "run_times": {"this_property": ["Our DFT code, r²SCAN single point with Bader charges (10 atoms, 384 k-points): 26 s on 4 vCPUs (AMD EPYC)."]}}